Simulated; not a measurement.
{"formula": "Ba2PtInO6", "space_group": "Fm-3m", "property": "magnetic moments under pressure", "method": {"name": "r²SCAN, from cells of slightly less and more volume with the shape and atoms relaxed, at 0 K", "program": "dft", "known_error": "In our tests of r²SCAN on three strongly magnetic metals, the net moment's fall with pressure was within 12% of the measured one in two of them, but three times too small in YFe₂, and in 29 crystals whose d ln m/d ln V was 1 or more, another meta-GGA found no magnetic order in half, and typically differed by a factor of two in the rest."}, "notes": ["The values leave out spin–orbit coupling.", "The remaining notes are on the crystal's structure and ground state.", "Without a U, r²SCAN can turn an insulating oxide or halide with moments into a metal.", "The magnetic orders were compared without spin–orbit coupling, which is strong on Pt, and can change which is lowest.", "r²SCAN can give a metal moments that are too large, or that the real one lacks, and can choose the wrong order."], "caution": "The crystal's structure or ground state is in some doubt; see the notes after the results.", "values": {"log_moment_slope_with_log_volume": 0.11, "hydrostatic_bulk_modulus_GPa": 153}, "structure": {"cell": {"a": 8.239}, "sites": [["Ba", "8c", 0.25, 0.25, 0.25], ["Pt", "4a", 0, 0, 0], ["In", "4b", 0.5, 0.5, 0.5], ["O", "24e", 0.2414, 0, 0]], "relaxed_in": "r²SCAN", "starting_structure": "a calculated one from the Alexandria database"}, "ground_state": {"method": "r²SCAN", "program": "dft", "energy_above_hull_meV_per_atom": 8, "magnetic_order": "ferromagnetic"}, "notes_on_the_results": {"notes": ["With 2% less and more volume (steps of 0.02 in ln V), and the shape and atoms relaxed, in the same magnetic order, the pressure changes by +3.21 and −2.92 GPa, which is a bulk modulus of 153 GPa.", "The integral of the spin density's size, which is 0.11 μB per atom, changes by −0.21% when squeezed and by +0.22% when stretched, so d ln m/d ln V is 0.11. The net moment doesn't change.", "The remaining notes are on the crystal's structure and ground state.", "The Pt ions lie on a symmetry axis and, by a rough count from the net moment, may have their d level partly filled. Uniform strains that split it led to no clearly lower state, but no run started from a Jahn–Teller distortion that alternates from ion to ion. So r²SCAN could have missed a gap that needs such a distortion, or an order of the orbitals or charges.", "Spin–orbit coupling takes the ground state's largest spin moment from 0.32 to 0.12 μB."]}, "run_times": {"this_property": ["r²SCAN relaxation in a fixed cell, 3 runs (10 atoms, 9×9×9 k-mesh, spin-polarised): from 9 s (2 steps) to 12 s (3 steps) on 16 vCPUs (AMD EPYC), summing to 32 s."]}}